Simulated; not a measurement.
{"formula": "CaFe4P12", "space_group": "Im-3", "property": "magnetic ground state among collinear orders", "method": {"name": "r²SCAN", "program": "dft", "known_error": "On metals of V to Ni other than oxides and halides in our tests, it told rightly whether a magnet has a net moment or is an antiferromagnet in 82 of 96, made strong magnets' net moments 14% too large on average, and gave moments to 13 of 22 that have no magnetic order. Its competing phases and elements may have used any of our builds. Put on one zero, their energies agreed within 0.13 meV per atom in nine of ten, but about one magnetic run in fifty ended in another state."}, "notes": ["The moments are spins alone, and a site's is that within a sphere whose radius is about 0.4 of its atom's shortest bond.", "Moments that are too large can reverse the polarisation's sign, as they do in iron.", "r²SCAN puts the magnetic metals Cr, Fe and Co too low in energy beside many of their compounds, so one that has been made can seem unstable, most of all where that element is among its competing phases.", "In our tests r²SCAN made most magnetic metals' net moments too large, a few by over half. A weak moment can be several times too large, and even a large one may not be real."], "caution": "Some of these results are doubtful; see the notes after them.", "structure": {"cell": {"a": 7.782}, "sites": [["Ca", "2a", 0, 0, 0], ["Fe", "8c", 0.25, 0.25, 0.25], ["P", "24g", 0, 0.1489, 0.3529]], "relaxed_in": "r²SCAN", "starting_structure": "a calculated one from the Alexandria database"}, "values": {"magnetic_order": "ferromagnetic", "kind_of_order_is_decided_in_this_method": true, "net_moment_μB_per_formula_unit": 1.63, "magnetisation_T": 0.081, "site_moments_μB": {"Ca": -0.04, "Fe": 0.42}, "spin_polarisation_at_fermi_level_percent": -83, "list_of_orders": [{"order": "parallel spins", "energy_meV_per_magnetic_atom": 0}, {"order": "spins opposed in all of the Fe–Fe pairs at 3.89 Å and none at 5.50 Å", "energy_meV_per_magnetic_atom": 5.5}, {"order": "spins opposed in none of the Fe–Fe pairs at 3.89 Å and half at 5.50 Å (0.5 μB on only half of the Fe)", "energy_meV_per_magnetic_atom": 10.3}, {"order": "spins opposed in 2/3 of the Fe–Fe pairs at 3.89 Å and 2/3 at 5.50 Å", "energy_meV_per_magnetic_atom": 11.2}]}, "ground_state": {"method": "r²SCAN", "program": "dft", "energy_above_hull_meV_per_atom": 30}, "notes_on_the_results": {"notes": ["By their coarse meshes of k-points, the list's energies can be several meV off.", "The polarisation is averaged over about 0.1 eV, and is negative since it favours the minority spin.", "DFT often gives a metal weak moments that the real one lacks, so this one's may not be real.", "No state is clearly lower than this one, of those found from ten collinear starts. The list's distances and energies, per Fe, are from rougher runs with fewer k-points, on the structure relaxed from parallel spins. With the full k-points, and relaxed only where that promised a gain, the best other state lies 5.4 meV per Fe higher. The list leaves out further states, from +14.1 up."]}}